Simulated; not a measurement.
{"material": "P4₂/mnm IrO₂(100) on P6₃/mmc RhTe(10-10)", "family": "joints between two conductors", "design": {"substrate": "RhTe", "film": "IrO2", "fit": 1}, "method": "One abrupt interface between two stoichiometric slabs in vacuum, at 0 K, with the film strained to the substrate. Indices are on the axes of each space group's standard setting. Each crystal was relaxed beforehand in r²SCAN+rVV10 in VASP. The learned potential PET-MAD ranked its faces and endings, and with D3 chose the arrangement, and but for magnetic metals and some other magnets set the film's thinning and inner displacements and each slab's far face, which DFT holds as they are. r²SCAN+rVV10 in our DFT code (PAW, 480 eV, dipole correction) relaxed up to 6 Å on each side of the interface, and the same atoms of each slab alone, for up to three pairs of endings. The values are those of the pair with the highest work of separation less the cost of its two cuts, which is the potential's less what the bare slabs gain in DFT.", "check_against_measurements": {"summary": "The works were compared with published values for 30 pairs. The 6 pairs of solid elements, whose values rest on estimated surface energies, were 0.27 J/m² off (root mean square), but the 24 of a metal on a carbide, nitride or boride, mostly measured as liquid drops and then raised by 28% (the median by which the solid metals' calculated surface energies exceed their liquids' measured surface tensions), were 1.3 J/m² too high on average, and their differences hardly beat predicting none (1.15 against 1.26 J/m²). The work functions of 41 faces, nearly all of elements, were 0.31 eV off, and 0.11 eV too low on average. Works between other compounds, and the distance, are unchecked. About a fifth of the library was added after this comparison: most of its magnets, ordered alloys and semimetals, every crystal of over 24 atoms, and those with Pr, Nd or a noble gas.", "properties": {"work of separation": {"bar": "missed, with an error in a change of 1.18 J/m², against a bar of 0.45 and 1.44 for predicting no change", "least_change_taken_as_resolved": "1.45 J/m²"}, "contact potential": {"bar": "missed, with an error in a change of 0.41 eV, against a bar of 0.30 and 0.82 for predicting no change", "least_change_taken_as_resolved": "0.45 eV"}}}, "warnings": ["Nothing tests how far the two crystals would react in time, or whether this interface could be grown. Other faces, endings or oxygen contents can give very different values."], "caution": "Some of these results are doubtful; see the notes after them.", "substrate": {"formula": "RhTe", "space_group": "P6_3/mmc", "lattice_lengths_A": [4.006, 4.006, 5.693], "face": "(10-10)", "cells_in_the_ending": 1, "outer_planes_before_relaxing": "Te, Rh₂ at 1.2 Å, Te at 2.3 Å", "on_the_relaxed_bare_face": "each element's outermost atom lies at a depth of 0.0 Å for Te and 1.2 Å for Rh", "bare_work_function_eV": 4.8}, "film": {"formula": "IrO2", "space_group": "P4_2/mnm", "lattice_lengths_A": [4.47, 4.47, 3.159], "face": "(100)", "cells_in_the_ending": 1, "outer_planes_before_relaxing": "O, Ir at 0.9 Å, O at 1.7 Å, O at 2.2 Å", "on_the_relaxed_bare_face": "each element's outermost atom lies at a depth of 0.0 Å for O and 0.9 Å for Ir", "note": "The lattice lengths are the unstrained crystal's, and the bare levels the strained film's.", "bare_work_function_eV": 6.34}, "fit": "3 cells of IrO₂(100) on 2 of RhTe(10-10), with [01-1] along [0001], in 45.6 Å² and 86 atoms; the film is strained by +4.0% and +3.5% in the plane and −5.4% along its normal", "values": {"work_of_separation_J_per_m2": 1.54, "shortest_distance_across_A": 2.04, "contact_potential_eV": 1.54}, "standard_errors": {}, "definitions": {"work_of_separation_J_per_m2": "The energy to part the interface into two relaxed slabs, with the film still strained.", "shortest_distance_across_A": "The shortest distance between an atom of the substrate and one of the film.", "contact_potential_eV": "The film's work function less the substrate's, on the bare faces that join."}, "search": ["the learned potential PET-MAD, with D3's dispersion, relaxed 32 placings, and has a work of separation of 1.23 J/m² for this one", "RhTe ends, before relaxing and in one cell of its face, in Te, Rh₂ at 1.2 Å, Te at 2.3 Å", "IrO₂ ends, before relaxing and in one cell of its face, in O, Ir at 0.9 Å, O at 1.7 Å, O at 2.2 Å"], "other_endings": [], "bonding": "shortest distance across 2.04 Å (O–Rh, the film's atom first); contacts within 1.17 times their covalent radii and 0.7 Å of both atoms' shortest: O–Rh 6.6 per nm² at 2.04–2.23 Å, Ir–Te 6.6 per nm² at 2.58–3.23 Å, Ir–Rh 2.2 per nm² at 2.67 Å", "structure": {"cell_A": [[0.0, 5.693, 0.0], [-8.012, 0.0, 0.0], [0.0, 0.0, 40.32]], "symbols": "Te Rh Rh Te Te Rh Rh Te Te Rh Rh Te Te Rh Rh Te Te Rh Rh Te Te Rh Rh Te Te Rh Rh Te Te Rh Rh Te O Ir O O Ir O O Ir O O Ir O O Ir O O Ir O O Ir O O Ir O O Ir O O Ir O O Ir O O Ir O O Ir O O Ir O O Ir O O Ir O O Ir O O Ir O", "substrate_atoms": 32, "positions_from_the_learned_potential_A": [[-4.01, 1.42, 7.11], [-2.01, 0.05, 8.35], [-2.0, 2.79, 8.35], [-0.0, 4.27, 9.31], [-2.0, 1.42, 10.58], [-0.0, 5.69, 11.66], [-8.01, 2.85, 11.66], [-2.0, 4.27, 12.84], [-4.01, 1.42, 13.99], [-2.07, 0.11, 15.33], [-1.82, 2.94, 15.25], [-7.97, 4.5, 16.38], [-1.84, 1.59, 17.53], [-4.11, 0.51, 17.61], [-4.33, 3.31, 18.62], [-1.97, 3.74, 19.7], [-0.0, 1.42, 7.11], [-6.01, 0.05, 8.35], [-6.01, 2.79, 8.35], [-4.01, 4.27, 9.31], [-6.01, 1.42, 10.58], [-4.01, 5.69, 11.66], [-4.01, 2.85, 11.66], [-6.01, 4.27, 12.84], [-8.01, 1.42, 13.99], [-5.98, 0.13, 15.24], [-6.15, 2.96, 15.09], [-4.01, 4.13, 16.18], [-6.26, 1.95, 17.51], [-7.88, 1.01, 19.25], [-7.49, 4.03, 18.91], [-5.38, 5.59, 19.7], [-7.07, 1.48, 33.21], [-0.08, 2.88, 32.25], [-6.23, 2.67, 31.43], [-0.93, 1.66, 31.06], [-0.05, 0.07, 30.15], [-7.2, 4.14, 29.29], [-7.21, 1.29, 28.88], [-0.05, 2.92, 28.02], [-6.23, 2.66, 27.2], [-0.89, 1.72, 26.72], [-0.04, 0.07, 25.9], [-7.21, 4.12, 25.07], [-7.2, 1.28, 24.62], [-0.05, 2.92, 23.76], [-6.22, 2.62, 22.94], [-0.85, 1.78, 22.41], [-0.04, 0.1, 21.65], [-7.3, 4.03, 20.94], [-1.73, 3.38, 33.21], [-2.75, 4.78, 32.25], [-0.89, 4.57, 31.43], [-3.6, 3.55, 31.06], [-2.72, 1.97, 30.15], [-1.86, 0.35, 29.29], [-1.86, 3.19, 28.88], [-2.72, 4.82, 28.02], [-0.89, 4.56, 27.2], [-3.56, 3.61, 26.72], [-2.71, 1.97, 25.9], [-1.88, 0.33, 25.06], [-1.88, 3.17, 24.6], [-2.73, 4.83, 23.75], [-0.91, 4.58, 22.97], [-3.55, 3.67, 22.43], [-2.67, 2.06, 21.53], [-1.68, 0.5, 20.57], [-4.4, 5.28, 33.21], [-5.42, 0.99, 32.25], [-3.56, 0.78, 31.43], [-6.27, 5.45, 31.06], [-5.39, 3.87, 30.15], [-4.53, 2.24, 29.29], [-4.53, 5.08, 28.88], [-5.39, 1.02, 28.02], [-3.56, 0.77, 27.2], [-6.23, 5.51, 26.72], [-5.38, 3.87, 25.9], [-4.52, 2.23, 25.05], [-4.54, 5.07, 24.6], [-5.38, 1.02, 23.77], [-3.57, 0.75, 22.85], [-6.28, 5.5, 22.55], [-5.41, 3.89, 21.66], [-4.51, 2.39, 20.6]], "relaxed_positions_A": [[-4.01, 1.42, 7.11], [-2.01, 0.05, 8.35], [-2.0, 2.79, 8.35], [-0.0, 4.27, 9.31], [-2.0, 1.42, 10.58], [-0.0, 5.69, 11.66], [-8.01, 2.85, 11.66], [-2.0, 4.27, 12.84], [-4.01, 1.42, 13.99], [-2.1, 0.13, 15.27], [-1.79, 2.97, 15.27], [-7.97, 4.53, 16.4], [-1.82, 1.57, 17.51], [-4.11, 0.52, 17.66], [-4.37, 3.36, 18.7], [-1.95, 3.73, 19.66], [-0.0, 1.42, 7.11], [-6.01, 0.05, 8.35], [-6.01, 2.79, 8.35], [-4.01, 4.27, 9.31], [-6.01, 1.42, 10.58], [-4.01, 5.69, 11.66], [-4.01, 2.85, 11.66], [-6.01, 4.27, 12.84], [-8.01, 1.42, 13.99], [-5.97, 0.13, 15.21], [-6.2, 2.97, 15.11], [-4.03, 4.15, 16.22], [-6.24, 1.95, 17.51], [-7.92, 1.01, 19.19], [-7.46, 4.01, 18.95], [-5.41, 5.64, 19.74], [-7.03, 1.48, 33.19], [-0.03, 2.88, 32.23], [-6.19, 2.67, 31.41], [-0.89, 1.66, 31.04], [-0.0, 0.07, 30.13], [-7.16, 4.14, 29.27], [-7.16, 1.29, 28.86], [-0.0, 2.92, 28.01], [-6.18, 2.67, 27.18], [-0.84, 1.72, 26.71], [0.0, 0.08, 25.89], [-7.17, 4.12, 25.06], [-7.16, 1.29, 24.61], [-0.0, 2.92, 23.77], [-6.19, 2.61, 22.93], [-0.79, 1.78, 22.42], [0.03, 0.09, 21.7], [-7.26, 4.0, 20.99], [-1.69, 3.38, 33.19], [-2.7, 4.78, 32.23], [-0.84, 4.57, 31.41], [-3.56, 3.56, 31.04], [-2.68, 1.97, 30.13], [-1.82, 0.35, 29.27], [-1.82, 3.19, 28.86], [-2.67, 4.82, 28.01], [-0.84, 4.56, 27.18], [-3.51, 3.61, 26.71], [-2.67, 1.98, 25.89], [-1.82, 0.34, 25.05], [-1.82, 3.19, 24.6], [-2.67, 4.83, 23.76], [-0.87, 4.56, 22.95], [-3.49, 3.67, 22.43], [-2.59, 2.07, 21.53], [-1.58, 0.49, 20.56], [-4.36, 5.28, 33.19], [-5.37, 0.99, 32.23], [-3.52, 0.78, 31.41], [-6.23, 5.45, 31.04], [-5.35, 3.87, 30.13], [-4.49, 2.24, 29.27], [-4.49, 5.08, 28.86], [-5.34, 1.02, 28.01], [-3.51, 0.77, 27.18], [-6.18, 5.51, 26.71], [-5.34, 3.87, 25.89], [-4.48, 2.24, 25.05], [-4.48, 5.09, 24.61], [-5.32, 1.02, 23.78], [-3.51, 0.76, 22.87], [-6.21, 5.49, 22.58], [-5.35, 3.88, 21.69], [-4.47, 2.37, 20.64]], "largest_force_eV_per_A": 0.057}, "notes_on_the_results": {"warnings": ["The joined cell has rearranged, moving an atom of Te in RhTe by 1.5 Å, and another search could end elsewhere.", "In the joined cell, through much of the slab of RhTe, some distances between neighbours have changed by about 0.6 Å beyond any strain, so it may no longer have the structure that is named."]}, "run_times": ["structure search with the learned potential PET-MAD and D3 (86 atoms): 198 s on 16 vCPUs (Intel Xeon).", "r²SCAN+rVV10 relaxation of a slab in our DFT code, 3 runs (32 to 86 atoms): 72 to 236 s each on 16 vCPUs (Intel Xeon).", "r²SCAN+rVV10 single point of a slab in our DFT code, 3 runs (32 to 86 atoms): 39 to 143 s each on 16 vCPUs (Intel Xeon)."]}